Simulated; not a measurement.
{"formula": "TlPbMnBr5", "space_group": "C2/c", "property": "band gap", "method": {"name": "HSE06, without phonons or spin–orbit coupling, but for the values that name the coupling", "program": "dft", "known_error": "In our tests on 44 magnetic insulators of 3d metals, HSE06 missed the measured gap, mostly an edge of absorption, by 0.7 eV on average, and was usually too wide."}, "notes": ["HSE06's band edges were sought on its k-mesh, at points where the ground state's bands lie at or near their edges, and where its own levels pointed to a narrower gap. So a place that symmetry doesn't fix is usually taken from those bands, and is only rough.", "Excitations within a partly filled d shell can absorb light far below this gap.", "That is with the moments along c, and is only an estimate, since a magnet's band edges may be other states in the two methods.", "Coordinates of k are in the reciprocal axes of the conventional cell.", "The remaining notes are on the crystal's structure and ground state.", "r²SCAN+U+rVV10 can choose the wrong magnetic order, or give one to a crystal that really has none."], "structure": {"cell": {"a": 9.384, "b": 12.822, "c": 10.199, "beta": 112.67}, "sites": [["Tl", "4e", 0, 0.3587, 0.25], ["Pb", "4a", 0, 0, 0], ["Mn", "4e", 0, 0.6811, 0.25], ["Br", "4e", 0, 0.1105, 0.25], ["Br", "8f", 0.1358, 0.2097, 0.63], ["Br", "8f", 0.1718, 0.4297, 0.956]], "relaxed_in": "r²SCAN+U+rVV10 (U = 1.7 eV on Mn)", "starting_structure": "a calculated one from the Alexandria database"}, "values": {"band_gap_eV": 4.01, "gap_type": "indirect", "valence_top_at": "near k = (0.17, 1, 0.08)", "conduction_bottom_at": "zone-boundary point k = (0.5, 0.5, −0.5)", "least_direct_gap_eV": 4.17, "least_direct_gap_at": "near k = (0.33, 0.32, −0.17)", "band_gap_with_spin_orbit_eV": 3.48, "sizes_of_the_largest_moments_within_atomic_spheres_μB": {"Mn": 4.43}}, "ground_state": {"method": "r²SCAN+U+rVV10", "program": "dft", "energy_above_hull_meV_per_atom": 86, "band_gap_eV": 3.5, "band_gap_with_spin_orbit_eV": 2.97, "magnetic_order": "antiferromagnetic"}, "notes_on_the_results": {"notes": ["The gap with spin–orbit coupling is HSE06's, less the 0.53 eV that the coupling takes from the gap in r²SCAN+U+rVV10 on this structure."]}, "run_times": {"this_property": ["HSE06 single point with band energies (16 atoms, 12 k-points, bands at 6 k-points, spin-polarised): 2.4 min on 16 vCPUs (Intel Xeon)."]}}